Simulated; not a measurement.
{"formula": "Na4(BrO3)(ClO3)3", "space_group": "R3", "property": "relaxed structure and formation energy", "method": {"name": "r²SCAN", "program": "dft", "known_error": "On oxides and halides in our tests, it missed measured formation enthalpies by 0.07 eV per atom and volumes by 1% on average. Its competing phases and elements may have used any of our builds. Put on one zero, their energies agreed within 0.13 meV per atom in nine of ten, but about one magnetic run in fifty ended in another state."}, "notes": ["A learned potential took the relaxation's first steps, and DFT finished it. No distortion of lower symmetry was looked for, except any that an order of spins or orbitals brings, so the crystal may be unstable against one.", "The hull is built from a list of measured and predicted phases of these elements, in the same method. Most of those were relaxed by a learned potential and then loosely by DFT, which in a few left the potential's cell as it was.", "A label such as Na1 counts that element's sites, in the structure's order.", "The formation energy is relative to bcc Na, solid Br₂, Cl₂ molecules and O₂ molecules.", "Our list of phases has no other structure of this formula, so none was compared.", "The relaxed crystal is itself among the listed phases, one from the Materials Project.", "The gap in r²SCAN is typically 20 to 30% too narrow, by our tests."], "structure": {"cell": {"a": 9.342, "c": 11.306}, "sites": [["Na", "3a", 0, 0, 0], ["Na", "9b", 0.0523, 0.4553, 0.092], ["Br", "3a", 0, 0, 0.6643], ["Cl", "9b", 0.1109, 0.721, 0.872], ["O", "9b", 0.0057, 0.8004, 0.8652], ["O", "9b", 0.1619, 0.7312, 0.9983], ["O", "9b", 0.1715, 0.4356, 0.8027], ["O", "9b", 0.1788, 0.0407, 0.6043]], "relaxed_in": "r²SCAN", "before_relaxation": {"source": "a calculated one from the Materials Project", "space_group": "R3", "cell": {"a": 9.562, "c": 11.528}, "sites": [["Na", "3a", 0, 0, 0], ["Na", "9b", 0.049, 0.4534, 0.0913], ["Br", "3a", 0, 0, 0.6586], ["Cl", "9b", 0.1126, 0.7256, 0.8743], ["O", "9b", 0.0083, 0.8033, 0.8665], ["O", "9b", 0.1622, 0.7353, 0.9995], ["O", "9b", 0.1689, 0.4326, 0.8053], ["O", "9b", 0.1779, 0.0391, 0.5999]]}}, "values": {"formation_energy_eV_per_atom": -0.702, "energy_above_hull_meV_per_atom": 125, "cohesive_energy_eV_per_atom": 2.88, "band_gap_eV": 5.57, "gap_is_direct": true, "least_direct_gap_eV": 5.57, "density_g_per_cm3": 2.74, "volume_Å3_per_atom": 14.24, "magnetic_order": "none", "dimensions_of_bonding": 3, "is_polar": true, "nearest_neighbours_Å": {"Cl–O": 1.49, "Br–O": 1.66, "Na–O": 2.36}, "neighbours": {"Na1 and Na2": "6 O at 2.36 to 2.54 Å [NaO₆ octahedron, angles 82 to 109°]", "Br": "3 O at 1.66 Å [BrO₃ trigonal pyramid]", "Cl": "3 O (2 at 1.49 and 1 at 1.50 Å)", "O1, O2 and O3": "1 Cl at 1.49 to 1.50 Å and 2 Na at 2.39 to 2.54 Å", "O4": "1 Br at 1.66 Å and 2 Na at 2.36 and 2.43 Å"}, "lowest_mixture_of_other_formulas": [{"formula": "O2", "space_group": "C2/m", "share_of_atoms": 0.6, "formation_energy_eV_per_atom": -0.028, "structure_is_from": "the Materials Project"}, {"formula": "NaCl", "space_group": "Fm-3m", "share_of_atoms": 0.3, "formation_energy_eV_per_atom": -2.098, "structure_is_from": "the Materials Project"}, {"formula": "NaBr", "space_group": "Fm-3m", "share_of_atoms": 0.1, "formation_energy_eV_per_atom": -1.807, "structure_is_from": "the Materials Project"}], "energy_above_that_mixture_meV_per_atom": 125}, "notes_on_the_results": {"notes": ["Through its 6 O, Na1 shares corners with 6 Na (Na–O–Na 115 to 116°) and 6 Cl. Through its 6 O, Na2 shares corners with 6 Na (Na–O–Na 114 to 120°), 2 Br and 4 Cl. Through its 3 O, Br shares corners with 6 Na. Through its 3 O, Cl shares corners with 6 Na.", "No moments survive from a start with parallel spins.", "The band gap is direct, at the zone-boundary point k = (0.5, 0, 0.5). Here k is in the reciprocal axes of the conventional cell."]}, "run_times": {"relaxation_and_ground_state": ["The learned potential PET-MAD, first guess at the structure, which DFT may not use (20 atoms): 10 s on 4 vCPUs (Intel Xeon).", "r²SCAN single point, 2 runs (20 atoms): 28 s (32 k-points, spin-polarised) and 32 s (128 k-points) on 4 vCPUs (Intel Xeon).", "r²SCAN relaxation (20 atoms, 32 k-points, 6 steps): 9 s on 16 vCPUs (Intel Xeon).", "r²SCAN single point with band energies (20 atoms, 32 k-points, bands at 55 k-points): 13 s on 16 vCPUs (Intel Xeon).", "r²SCAN single point with band energies (20 atoms, 32 k-points, bands at 30 k-points): 27 s on 4 vCPUs (Intel Xeon).", "Together these used 12 vCPU-minutes."]}}